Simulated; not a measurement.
{"formula": "CaPd3B", "space_group": "P2_1/m", "property": "Bader charges", "method": {"name": "r²SCAN, with Bader's analysis of the density", "program": "our DFT code", "known_error": "In our tests on over 100 crystals, our DFT code's and VASP's mean charges of an element differed by 0.01 e in the median, and by about 0.3 e at most, in perchlorates, where our DFT code's match a calculation with all the electrons."}, "notes": ["Sites are numbered by element in the order of the structure's list, and are given only where an element's atoms differ by 0.05 e or more.", "A Bader charge is not an oxidation state: in a salt it's usually smaller, and in an alloy it also counts how the atoms share the space.", "Our own script averages the atoms' charges, and gives any maximum of the density on a bond between two like atoms of a non-metal or metalloid to those atoms.", "Electrons between the atoms, as in an electride, count as an atom's unless the density has a maximum there."], "values": {"mean_charges_e": {"Ca": 1.39, "Pd": -0.52, "B": 0.17}, "charges_of_unlike_sites_e": {"Pd1": -0.6, "Pd2": -0.48}, "mean_basin_volumes_Å3": {"Ca": 12.2, "Pd": 19.4, "B": 7.6}}, "structure": {"cell": {"a": 5.286, "b": 5.981, "c": 5.521, "beta": 116.77}, "sites": [["Ca", "2e", 0.2288, 0.25, 0.2361], ["Pd", "2e", 0.7644, 0.25, 0.7025], ["Pd", "4f", 0.2596, 0.0049, 0.7475], ["B", "2e", 0.5748, 0.25, 0.9566]], "relaxed_in": "r²SCAN", "starting_structure": "a calculated one from the Open Quantum Materials Database"}, "ground_state": {"method": "r²SCAN", "program": "our DFT code", "energy_above_hull_meV_per_atom": 70, "magnetic_order": "none"}, "run_times": {"this_property": ["Our DFT code, r²SCAN single point with Bader charges (10 atoms, 576 k-points): 14 s on 16 vCPUs (AMD EPYC)."]}}